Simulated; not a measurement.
{"formula": "SrPbF4", "space_group": "P4/mmm", "property": "refractive index and optical absorption", "method": {"name": "r²SCAN by independent particles, moved to HSE06's gap, without excitons, local fields, phonons or spin–orbit coupling", "program": "dft", "known_error": "In our tests on 54 crystals with direct gaps over 1.2 eV, it missed the refractive index measured below the gap by 3% on average, while Abbe numbers were about a quarter too high, and absorption near the edge was often only half the measured."}, "notes": ["The onsets share the error of HSE06's gap. In our tests on ten halides of Tl or Pb, HSE06 without spin–orbit coupling missed the measured gap by 0.3 eV on average, either way.", "In our tests on five halides of Tl or Pb, HSE06's gap with the coupling was 0.4 to 1.0 eV narrower than the measured one.", "The remaining notes are on the crystal's structure and ground state.", "Without spin–orbit coupling, the gap in r²SCAN of a halide of Tl or Pb is typically about 10% too narrow.", "With spin–orbit coupling a gap in r²SCAN is usually too narrow, so it needn't be nearer the real one than the gap without."], "caution": "Some of these results are doubtful; see the notes after them.", "values": {"refractive_index_at_long_wavelengths": 1.64, "electronic_permittivity": 2.7, "refractive_index_at_589_nm": 1.66, "birefringence_at_long_wavelengths": 0.001, "birefringence_at_589_nm": 0.002, "abbe_number": 47, "onset_of_direct_absorption_at_1_per_μm_eV": 6.44, "onset_above_band_gap_eV": 0.82, "onset_of_direct_absorption_at_10_per_μm_eV": 6.55, "direct_absorption_at_589_nm_per_μm": 0, "efficiency_of_an_ideal_solar_cell_0.5_μm_thick_by_direct_absorption_percent": 0.0}, "structure": {"cell": {"a": 4.138, "c": 5.864}, "sites": [["Sr", "1a", 0, 0, 0], ["Pb", "1d", 0.5, 0.5, 0.5], ["F", "4i", 0, 0.5, 0.2442]], "relaxed_in": "r²SCAN", "starting_structure": "a calculated one from the Open Quantum Materials Database"}, "ground_state": {"method": "r²SCAN", "program": "dft", "energy_above_hull_meV_per_atom": 0, "magnetic_order": "none"}, "notes_on_the_results": {"notes": ["Every transition is moved up by 0.98 eV, which makes the least direct gap 6.43 eV, as in HSE06. The band gap in HSE06 is 5.61 eV, and without phonons nothing is absorbed between the two.", "The transition across r²SCAN's least direct gap, at Z, is allowed: its Kane energy 2|p|²/m is 2.47 eV, as a mean over polarisations (0.00 across c and 7.4 along c).", "The polarisations' onsets lie close together: their spread, from where one reaches 1 per μm to where all do, is 0.02 eV.", "Up to 13 eV, the mean ε₂, smoothed by 0.1 eV, has peaks of 2.8 at 7.3 eV, 3.6 at 8.9 eV, 3.8 at 9.7 eV and 1.5 at 11.6 eV.", "Spin–orbit coupling, which is left out, narrows the least direct gap by 0.39 eV, and may move the onsets by as much."]}, "run_times": {"this_property": ["HSE06 single point with band energies (6 atoms, 64 k-points, bands at 2 k-points): 7 s on 16 vCPUs (Intel Xeon).", "r²SCAN single point with independent-particle optics (6 atoms, 150 k-points, 75-point k-mesh for the optics, 53 bands, k·p interpolation between the k-points): 25 s on 4 vCPUs (Intel Xeon).", "r²SCAN single point with independent-particle optics (6 atoms, 150 k-points, 1 k-point for the optics, 19 empty bands): 9 s on 4 vCPUs (Intel Xeon).", "Together these used 4.1 vCPU-minutes."]}}